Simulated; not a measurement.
{"formula": "MnPtTeO6", "space_group": "P-31c", "property": "surface energy and band edges", "of": {"face": "(1 0 -1 2)", "termination": "2 O, with 2 O at 0.34 Å and PtTe at 0.67 Å beneath it as cut"}, "method": {"name": "r²SCAN+U (U = 1.7 eV on Mn) on a slab, with HSE06 for the band edges that are marked so", "program": "dft"}, "notes": ["The cut breaks 6.0 Mn–O (2.21 Å), 3.0 Pt–O (2.01 Å) and 3.0 Te–O (1.95 Å) bonds per nm², for the two new faces together.", "With a U, the d or f electrons at a face may have several states, and no other was sought.", "The slab is bare and stoichiometric. A learned potential (PET-OMat) chose its cut and starting positions, from which r²SCAN+U relaxed it, with its middle held.", "The values leave out spin–orbit coupling.", "The remaining notes are on the crystal's structure and ground state.", "In our tests on oxides of divalent Mn or Ni, the gap in r²SCAN with a U was mostly too narrow, by up to 1.8 eV.", "r²SCAN+U can choose the wrong magnetic order, or give one to a crystal that really has none."], "caution": "Some of these results are doubtful; see the notes after them.", "values": {"surface_energy_J_per_m2": null, "ionisation_energy_eV": null, "electron_affinity_eV": null}, "structure": {"cell": {"a": 5.168, "c": 9.218}, "sites": [["Mn", "2b", 0, 0, 0], ["Pt", "2c", "1/3", "2/3", 0.25], ["Te", "2d", "2/3", "1/3", 0.25], ["O", "12i", 0.0093, 0.3585, 0.6353]], "relaxed_in": "r²SCAN+U (U = 1.7 eV on Mn)", "starting_structure": "a calculated one from the Alexandria database", "slab": {"atoms": 108, "thickness_A": 19.3, "surface_cell": {"a": 5.17, "b": 12.85, "gamma": 90.0}}}, "ground_state": {"method": "r²SCAN+U", "program": "dft", "energy_above_hull_meV_per_atom": 0, "magnetic_order": "antiferromagnetic"}, "notes_on_the_results": {"notes": ["The slab, or the cell that it's set against, may not have kept the crystal's state of spins and orbitals, since the slab has under a quarter of that cell's gap. So its figures are unreliable, and none is given as a value."], "on_the_method": {"known_error": "None applies, since it gives no value."}}, "run_times": {"this_property": ["The learned potential PET-OMat, first guess at the structure, which DFT may not use (18 atoms): 9 s on 4 vCPUs (Intel Xeon).", "The learned potential PET-OMat, screening and relaxations of candidate slabs, 4 runs: from 87 s (at most 96 atoms, 1 face) to 4.4 min (at most 96 atoms, 11 faces) on 16 vCPUs (Intel Xeon), summing to 10 min.", "r²SCAN+U relaxation in a fixed cell, 6 runs (spin-polarised, cell with vacuum): from 1.7 min (54 atoms, 8 k-points, 7 steps) to 5.9 min (90 atoms, 15 k-points, 8 steps) on 16 vCPUs (Intel Xeon), summing to 20 min.", "r²SCAN+U single point, 12 runs (spin-polarised): from 22 s (36 atoms, 36 k-points) to 5.8 min (90 atoms, 24 k-points, cell with vacuum) on 16 vCPUs (Intel Xeon), summing to 26 min.", "r²SCAN+U single point with band energies, 3 runs (spin-polarised, cell with vacuum): from 5.2 min (108 atoms, 12 k-points, bands at 29 k-points) to 12 min (90 atoms, 24 k-points, bands at 22 k-points) on 16 vCPUs (Intel Xeon), summing to 25 min.", "r²SCAN+U single point with band energies (18 atoms, 48 k-points, bands at 1 k-point, spin-polarised): 25 s on 4 vCPUs (Intel Xeon).", "HSE06 single point with band energies (18 atoms, 48 k-points, bands at 4 k-points, spin-polarised): 57 s on 16 vCPUs (AMD EPYC).", "HSE06 single point, 3 runs (spin-polarised, cell with vacuum): from 6.0 min (72 atoms, 6 k-points) to 21 min (72 atoms, 8 k-points) on 16 vCPUs (Intel Xeon), summing to 38 min.", "Together these used 32 vCPU-hours.", "These runs were for 3 cuts of its faces together."]}}